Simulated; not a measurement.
{"formula": "KSbF4", "space_group": "Pmmn", "property": "large polarons", "method": {"name": "r²SCAN, by Fröhlich's model and Feynman's solution of it, from the band masses, the Born charges and the vibrations at Γ", "program": "dft", "known_error": "In our tests on six simple semiconductors and halides, the electrons' coupling lay within 20% of the value that follows from measurements in five (listed by Devreese, arXiv:cond-mat/0004497) and was half of it in CuCl (whose measured phonon we took from memory), and holes, edges of d or f bands and compounds of Pb, Bi or Po weren't tested."}, "notes": ["Spin–orbit coupling is left out. Where an edge is made of the levels of Sb, other than s levels, it can change that carrier's mass severalfold, and the other values change with the mass.", "Masses are in electron masses, at the polar phonons' energy from each band edge, and α is the Fröhlich coupling. The model leaves out short-range forces, which can trap a carrier whatever its α.", "Here k is in the reciprocal vectors of the cell that is given.", "The remaining notes are on the crystal's structure and ground state.", "The gap of a halide in r²SCAN is typically 25 to 35% too narrow, by our tests."], "caution": "Some of these results are doubtful; see the notes after them.", "values": {"electron_frohlich_coupling": 15.8, "electron_polaron_binding_meV": null, "electron_polaron_mass_m_e": null, "hole_frohlich_coupling": 15.2, "hole_polaron_binding_meV": null, "hole_polaron_mass_m_e": null, "mean_longitudinal_polar_phonon_meV": 40}, "structure": {"origin_choice": 2, "cell": {"a": 11.538, "b": 16.164, "c": 4.542}, "sites": [["K", "4c", 0, 0, 0], ["K", "4e", 0.25, 0.1332, 0.3908], ["Sb", "4e", 0.25, 0.5958, 0.5718], ["Sb", "4f", 0.4998, 0.25, 0.9452], ["F", "4e", 0.25, 0.5398, 0.9524], ["F", "4f", 0.0787, 0.25, 0.3297], ["F", "8g", 0.0959, 0.651, 0.8104], ["F", "8g", 0.117, 0.1587, 0.8793], ["F", "8g", 0.1319, 0.5082, 0.482]], "relaxed_in": "r²SCAN", "starting_structure": "a measured one from the Crystallography Open Database"}, "ground_state": {"method": "r²SCAN", "program": "dft", "energy_above_hull_meV_per_atom": 0, "magnetic_order": "none"}, "notes_on_the_results": {"notes": ["ε∞ is 2.37 and ε₀ is 8.99, and 1/ε∞ − 1/ε₀, as a mean over directions, is 0.308. The longitudinal polar modes that screen most lie between 19 and 68 meV. One mean stands for them only roughly.", "Electrons, at the zone-boundary point k = (0, 0, 0.5): the conductivity mass is 2.4, and α uses ⟨√m⟩² = 6.9, over 2 bands. Summed over the polar modes, α is 15.75, and with a mean phonon of 40 meV the length √(ħ/2mω) is 3.7 Å. The polaron is bound by 1170 meV, and its mass is 4900. With the band's anisotropy, the coupling is taken to add to the polaron's mass as α = 18.58 would in a round band. The bands' mixing, which is left out, would make the polaron heavier. By direction and band, the masses run from about 1.4 to 110 or more, so one mass stands for them only roughly. The polaron's binding and mass count as no value, since so strongly coupled a carrier may well trap itself and hop, which a large polaron's model doesn't describe. Another valley at Γ, 0.07 eV further from the gap, is left out.", "Holes, at a point near k = (0.44, 0, 0): the conductivity mass is 4.2, and α uses ⟨√m⟩² = 6.4, over 2 bands. Summed over the polar modes, α is 15.18, and with a mean phonon of 40 meV the length √(ħ/2mω) is 3.9 Å. The polaron is bound by 1080 meV, and its mass is 12000. With the band's anisotropy, the coupling is taken to add to the polaron's mass as α = 20.28 would in a round band. The bands' mixing, which is left out, would make the polaron heavier. By direction and band, the masses run from about 1.4 to 74 or more, so one mass stands for them only roughly. The polaron's binding and mass count as no value, since so strongly coupled a carrier may well trap itself and hop, which a large polaron's model doesn't describe."]}, "run_times": {"this_property": ["r²SCAN DFPT Γ-point phonons, permittivity and Born charges with their ground state (48 atoms, 12 k-points, further k-points of its own for the field's response): 10 s on one H100 GPU.", "r²SCAN single point with band energies, 5 runs (48 atoms, 12 k-points): from 12 s (bands at 4 k-points) to 90 s (bands at 99 k-points) on 16 vCPUs (Intel Xeon), summing to 3.2 min.", "r²SCAN single point with band energies (48 atoms, 12 k-points, bands at 1 k-point): 27 s on 4 vCPUs (Intel Xeon).", "Together these used 53 vCPU-minutes and 10 s of an H100."]}}